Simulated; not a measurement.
{"formula": "Lu3BC3", "space_group": "Cmcm", "property": "orbital make-up of the electronic states", "method": {"name": "r²SCAN, with Löwdin's projections of the states", "program": "our DFT code", "known_error": "In our tests on 61 crystals, our DFT code and VASP agreed within 0.05 eV on a centre and 1 point on a share nine times in ten, but another choice of orbitals often changes a share by 10 to 60% of itself, and typically moves a centre by 0.1 eV, or by 0.3 for an early metal's d and 0.7 for a metal's p."}, "notes": ["Our DFT code projects the states on free atoms' orbitals, made orthogonal by Löwdin's method, and our own script averages over energy, so counts and shares are approximate.", "A shell's centre is the mean energy of the middle 80% of its filled states, over all its element's atoms, and its marks are the means around their 10% and 90% points. Its count includes its share of the bonds, so a formally empty shell has one too.", "Energies are from the Fermi level, and states are counted down to −12 eV, or −17 for Lu 5d, B 2p and C 2p. A shell may have gaps between its marks, so its centre is a mean and needn't be a level. Weight in a distant band can pull a mark far out, and the centre too.", "Densities of states are of both spins, and are converged to about 5%, except beside narrow peaks and in dips. Those at the Fermi level are averaged over about 0.1 eV, so beside a steep edge they take in its tail.", "The rest of the states lies in shells that aren't named, such as most elements' outer s, or in no orbital, as between the atoms. Most metals' empty p shells aren't projected on, so their neighbours' counts and shares take in part of that weight.", "The d shell of Lu is wide enough to take in part of the neighbours' states, so its weight in the filled states and at the Fermi level can be too high.", "r²SCAN puts Lu's filled 4f levels too high, so their centre is too shallow.", "These states are calculated without spin–orbit coupling, which would split Lu 4f."], "values": {"filled_shells": {"Lu 5d": {"electrons_per_atom": 1.9, "centre_eV": null, "lower_mark_eV": null, "upper_mark_eV": -1.2}, "Lu 4f": {"electrons_per_atom": 14.0, "centre_eV": -4.18, "lower_mark_eV": -4.5, "upper_mark_eV": -3.7}, "B 2p": {"electrons_per_atom": 2.3, "centre_eV": null, "lower_mark_eV": null, "upper_mark_eV": -3.0}, "C 2p": {"electrons_per_atom": 3.4, "centre_eV": -2.91, "lower_mark_eV": -5.4, "upper_mark_eV": -1.2}}, "states_at_the_fermi_level_per_eV_per_atom": 0.11, "mean_states_per_eV_per_atom_in_ranges_from_the_fermi_level": {"−1.5 to 0 eV": 0.28, "−0.3 to 0 eV": 0.092, "0 to 0.3 eV": 0.13, "0 to 1.5 eV": 0.24}, "shares_at_the_fermi_level_percent": {"Lu 5d": 59, "C 2p": 35, "B 2p": 2, "Lu 4f": 2, "the rest": 3}, "states_at_the_fermi_level_per_eV_per_atom_of_its_element": {"Lu 5d": 0.15, "Lu 4f": 0.004, "B 2p": 0.013, "C 2p": 0.088}}, "structure": {"cell": {"a": 4.957, "b": 4.982, "c": 15.668}, "sites": [["Lu", "4c", 0, 0.0791, 0.25], ["Lu", "8f", 0, 0.4257, 0.6046], ["B", "4a", 0, 0, 0], ["C", "4c", 0, 0.5852, 0.25], ["C", "8f", 0, 0.0838, 0.0888]], "relaxed_in": "r²SCAN", "starting_structure": "a calculated one from the Materials Project"}, "ground_state": {"method": "r²SCAN", "program": "our DFT code", "energy_above_hull_meV_per_atom": 0, "magnetic_order": "none"}, "notes_on_the_results": {"notes": ["Part of Lu 5d lies far down, among the s bands, which pull its lower mark down to −10.5 eV, and can pull its centre too, which comes out at −3.60 eV, so neither is given as a value.", "Part of B 2p lies far down, among the s bands, which pull its lower mark down to −11.8 eV, and can pull its centre too, which comes out at −6.30 eV, so neither is given as a value.", "Within 1.5 eV of the Fermi level the density of states, per eV and atom and averaged over about 0.1 eV, is highest (0.86) at the lower end of that range. Within 1.5 eV of the Fermi level it is lowest (0.085) at −0.25 eV."]}, "run_times": {"this_property": ["Our DFT code, r²SCAN single point with density of states (14 atoms, 300 k-points, 1,805-point k-mesh for the density of states): 40 s on 16 vCPUs (AMD EPYC)."]}}